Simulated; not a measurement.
{"material": "I4/mmm Hf₃Te₂(001) on P6₃/mmc La(0001)", "family": "joints between two conductors", "design": {"substrate": "La", "film": "Hf3Te2", "fit": 1}, "method": "One abrupt interface between two stoichiometric slabs in vacuum, at 0 K, with the film strained to the substrate. Indices are on the axes of each space group's standard setting. Each crystal was relaxed beforehand in r²SCAN+rVV10 in VASP. The learned potential PET-MAD ranked its faces and endings, and with D3 chose the arrangement, and but for magnetic metals and some other magnets set the film's thinning and inner displacements and each slab's far face, which DFT holds as they are. r²SCAN+rVV10 in our DFT code (PAW, 480 eV, dipole correction) relaxed up to 6 Å on each side of the interface, and the same atoms of each slab alone, for up to three pairs of endings. The values are those of the pair with the highest work of separation less the cost of its two cuts, which is the potential's less what the bare slabs gain in DFT.", "check_against_measurements": {"summary": "The works were compared with published values for 30 pairs. The 6 pairs of solid elements, whose values rest on estimated surface energies, were 0.27 J/m² off (root mean square), but the 24 of a metal on a carbide, nitride or boride, mostly measured as liquid drops and then raised by 28% (the median by which the solid metals' calculated surface energies exceed their liquids' measured surface tensions), were 1.3 J/m² too high on average, and their differences hardly beat predicting none (1.15 against 1.26 J/m²). The work functions of 41 faces, nearly all of elements, were 0.31 eV off, and 0.11 eV too low on average. Works between other compounds, and the distance, are unchecked. About a fifth of the library was added after this comparison: most of its magnets, ordered alloys and semimetals, every crystal of over 24 atoms, and those with Pr, Nd or a noble gas.", "properties": {"work of separation": {"bar": "missed, with an error in a change of 1.18 J/m², against a bar of 0.45 and 1.44 for predicting no change", "least_change_taken_as_resolved": "1.45 J/m²"}, "contact potential": {"bar": "missed, with an error in a change of 0.41 eV, against a bar of 0.30 and 0.82 for predicting no change", "least_change_taken_as_resolved": "0.45 eV"}}}, "warnings": ["Nothing tests how far the two crystals would react in time, or whether this interface could be grown. Other faces, endings or oxygen contents can give very different values."], "substrate": {"formula": "La", "space_group": "P6_3/mmc", "lattice_lengths_A": [3.75, 3.75, 11.956], "face": "(0001)", "cells_in_the_ending": 1, "outer_planes_before_relaxing": "La, La at 3.0 Å", "bare_work_function_eV": 3.36}, "film": {"formula": "Hf3Te2", "space_group": "I4/mmm", "lattice_lengths_A": [3.68, 3.68, 18.276], "face": "(001)", "cells_in_the_ending": 1, "outer_planes_before_relaxing": "Te, Hf at 1.3 Å", "on_the_relaxed_bare_face": "each element's outermost atom lies at a depth of 0.0 Å for Te and 1.3 Å for Hf", "note": "The lattice lengths are the unstrained crystal's, and the bare levels the strained film's.", "bare_work_function_eV": 4.06}, "fit": "11 cells of Hf₃Te₂(001) on 12 of La(0001), with [3-10] along [11-20], in 146.2 Å² and 158 atoms; the film is strained by +1.9% and −3.7% in the plane and +1.0% along its normal", "values": {"work_of_separation_J_per_m2": 1.37, "shortest_distance_across_A": 3.16, "contact_potential_eV": 0.7}, "standard_errors": {}, "definitions": {"work_of_separation_J_per_m2": "The energy to part the interface into two relaxed slabs, with the film still strained.", "shortest_distance_across_A": "The shortest distance between an atom of the substrate and one of the film.", "contact_potential_eV": "The film's work function less the substrate's, on the bare faces that join."}, "search": ["the learned potential PET-MAD, with D3's dispersion, relaxed 32 placings, and has a work of separation of 1.45 J/m² for this one", "La ends, before relaxing and in one cell of its face, in La, La at 3.0 Å", "Hf₃Te₂ ends, before relaxing and in one cell of its face, in Te, Hf at 1.3 Å"], "other_endings": [], "bonding": "shortest distance across 3.16 Å (Te–La, the film's atom first); contacts within 1.17 times their covalent radii and 0.7 Å of both atoms' shortest: Te–La 23.9 per nm² at 3.16–3.67 Å, Hf–La 4.1 per nm² at 3.66–3.78 Å", "structure": {"cell_A": [[-11.251, 0.0, 0.0], [3.75, -12.991, 0.0], [0.0, 0.0, 40.32]], "symbols": "La La La La La La La La La La La La La La La La La La La La La La La La La La La La La La La La La La La La La La La La La La La La La La La La Te Hf Hf Hf Te Te Hf Hf Hf Te Te Hf Hf Hf Te Te Hf Hf Hf Te Te Hf Hf Hf Te Te Hf Hf Hf Te Te Hf Hf Hf Te Te Hf Hf Hf Te Te Hf Hf Hf Te Te Hf Hf Hf Te Te Hf Hf Hf Te Te Hf Hf Hf Te Te Hf Hf Hf Te Te Hf Hf Hf Te Te Hf Hf Hf Te Te Hf Hf Hf Te Te Hf Hf Hf Te Te Hf Hf Hf Te Te Hf Hf Hf Te Te Hf Hf Hf Te Te Hf Hf Hf Te Te Hf Hf Hf Te", "substrate_atoms": 48, "positions_from_the_learned_potential_A": [[-5.62, -7.58, 6.92], [-5.61, -9.76, 9.69], [-4.02, -8.72, 12.62], [-6.3, -9.49, 15.42], [-7.5, -4.34, 6.92], [-7.49, -6.51, 9.69], [-5.88, -5.31, 12.63], [-7.73, -6.65, 15.48], [-9.37, -1.09, 6.92], [-9.36, -3.26, 9.69], [-6.81, -1.74, 13.04], [-8.55, -2.74, 15.8], [-1.87, -7.58, 6.92], [-1.86, -9.76, 9.69], [-0.21, -8.35, 12.85], [-2.42, -8.81, 15.89], [-3.75, -4.34, 6.92], [-3.74, -6.51, 9.69], [-1.79, -5.23, 12.56], [-3.64, -6.25, 14.63], [-5.62, -1.09, 6.92], [-5.61, -3.26, 9.69], [-3.59, -2.19, 12.83], [-5.03, -3.79, 15.89], [-3.75, -10.83, 6.92], [-7.49, -0.01, 9.69], [-1.38, -11.44, 12.95], [-3.67, -12.18, 15.85], [1.88, -7.58, 6.92], [1.89, -9.76, 9.69], [-7.95, -8.69, 12.78], [1.06, -9.88, 15.83], [0.0, -4.34, 6.92], [0.01, -6.51, 9.69], [-9.29, -4.92, 12.76], [0.41, -5.99, 15.41], [-1.87, -1.09, 6.92], [-1.86, -3.26, 9.69], [0.5, -2.08, 12.73], [-1.16, -2.97, 15.38], [0.0, -10.83, 6.92], [-3.74, -0.01, 9.69], [2.06, -12.01, 12.96], [-3.93, -0.35, 15.85], [-7.5, -10.83, 6.92], [-11.24, -0.01, 9.69], [-5.29, -11.9, 12.81], [-7.5, -12.76, 15.46], [-0.5, -1.56, 33.4], [-9.54, -0.38, 32.06], [-0.5, -1.56, 30.36], [-9.54, -0.37, 28.66], [-0.5, -1.56, 27.32], [-9.54, -0.38, 24.21], [-0.5, -1.56, 22.87], [-9.58, -0.36, 21.16], [-0.51, -1.57, 19.45], [-2.79, -2.71, 18.12], [-1.52, -5.1, 33.4], [0.69, -3.92, 32.06], [-1.53, -5.1, 30.36], [0.69, -3.92, 28.66], [-1.53, -5.1, 27.32], [0.69, -3.92, 24.21], [-1.53, -5.1, 22.87], [0.64, -3.93, 21.14], [-1.54, -5.12, 19.44], [-3.74, -6.29, 18.03], [-4.93, -3.92, 33.4], [-2.72, -2.74, 32.06], [-4.94, -3.92, 30.36], [-2.72, -2.73, 28.66], [-4.94, -3.92, 27.32], [-2.72, -2.74, 24.21], [-4.94, -3.92, 22.87], [-2.68, -2.77, 21.15], [-4.93, -3.93, 19.6], [-7.15, -5.01, 18.14], [-8.34, -2.74, 33.4], [-6.13, -1.56, 32.06], [-8.34, -2.74, 30.36], [-6.13, -1.55, 28.66], [-8.34, -2.74, 27.32], [-6.13, -1.56, 24.21], [-8.35, -2.74, 22.87], [-6.14, -1.56, 21.18], [-8.37, -2.74, 19.58], [0.69, -3.92, 18.06], [0.86, -9.83, 33.4], [-8.17, -8.64, 32.06], [0.86, -9.82, 30.36], [-8.17, -8.64, 28.66], [0.86, -9.82, 27.32], [-8.18, -8.64, 24.21], [0.86, -9.82, 22.87], [-8.13, -8.63, 21.15], [0.88, -9.83, 19.6], [-1.33, -11.03, 18.14], [-2.55, -8.65, 33.4], [-0.33, -7.46, 32.06], [-2.55, -8.64, 30.36], [-0.33, -7.46, 28.66], [-2.55, -8.64, 27.32], [-0.33, -7.46, 24.21], [-2.55, -8.64, 22.87], [-0.33, -7.42, 21.16], [-2.54, -8.63, 19.6], [-4.68, -9.86, 18.14], [-5.96, -7.46, 33.4], [-3.74, -6.28, 32.06], [-5.96, -7.46, 30.36], [-3.74, -6.28, 28.66], [-5.96, -7.46, 27.32], [-3.74, -6.28, 24.21], [-5.96, -7.46, 22.87], [-3.73, -6.28, 21.14], [-5.94, -7.45, 19.46], [-8.17, -8.65, 18.1], [-9.36, -6.28, 33.4], [-7.15, -5.1, 32.06], [-9.37, -6.28, 30.36], [-7.15, -5.1, 28.66], [-9.37, -6.28, 27.32], [-7.15, -5.1, 24.21], [-9.37, -6.28, 22.87], [-7.16, -5.13, 21.16], [-9.37, -6.28, 19.47], [-0.32, -7.55, 18.12], [-3.91, -0.38, 33.4], [2.05, -12.19, 32.06], [-3.91, -0.37, 30.36], [2.05, -12.18, 28.66], [-3.91, -0.37, 27.32], [2.05, -12.19, 24.21], [-3.91, -0.37, 22.87], [2.1, -12.21, 21.16], [-3.92, -0.39, 19.61], [-6.16, -1.55, 18.13], [-3.57, -12.19, 33.4], [-1.36, -11.01, 32.06], [-3.57, -12.18, 30.36], [-1.36, -11.0, 28.66], [-3.57, -12.18, 27.32], [-1.36, -11.01, 24.21], [-3.57, -12.18, 22.87], [-1.35, -11.0, 21.18], [-3.57, -12.19, 19.6], [-9.49, -0.4, 18.11], [-6.98, -11.01, 33.4], [-4.76, -9.82, 32.06], [-6.98, -11.0, 30.36], [-4.77, -9.82, 28.66], [-6.98, -11.0, 27.32], [-4.77, -9.82, 24.21], [-6.98, -11.0, 22.87], [-4.8, -9.8, 21.16], [-6.97, -11.01, 19.46], [2.01, -12.18, 18.13]], "relaxed_positions_A": [[-5.62, -7.58, 6.92], [-5.61, -9.76, 9.69], [-3.86, -8.77, 12.61], [-6.12, -9.57, 15.48], [-7.5, -4.34, 6.92], [-7.49, -6.51, 9.69], [-5.81, -5.4, 12.61], [-7.66, -6.62, 15.55], [-9.37, -1.09, 6.92], [-9.36, -3.26, 9.69], [-7.33, -2.03, 12.77], [-8.67, -2.86, 15.9], [-1.87, -7.58, 6.92], [-1.86, -9.76, 9.69], [-0.22, -8.59, 12.76], [-2.33, -8.81, 16.04], [-3.75, -4.34, 6.92], [-3.74, -6.51, 9.69], [-1.8, -5.34, 12.55], [-3.5, -6.21, 14.83], [-5.62, -1.09, 6.92], [-5.61, -3.26, 9.69], [-3.76, -2.32, 12.8], [-5.03, -3.78, 16.01], [-3.75, -10.83, 6.92], [-7.49, -0.01, 9.69], [-1.8, -11.79, 12.73], [-3.61, -12.28, 16.0], [1.88, -7.58, 6.92], [1.89, -9.76, 9.69], [-7.78, -8.74, 12.7], [1.29, -9.87, 15.88], [0.0, -4.34, 6.92], [0.01, -6.51, 9.69], [-9.32, -5.23, 12.68], [0.38, -6.09, 15.51], [-1.87, -1.09, 6.92], [-1.86, -3.26, 9.69], [0.14, -2.17, 12.7], [-1.19, -3.07, 15.49], [0.0, -10.83, 6.92], [-3.74, -0.01, 9.69], [1.85, -11.99, 12.78], [-3.69, -0.36, 15.93], [-7.5, -10.83, 6.92], [-11.24, -0.01, 9.69], [-5.53, -11.9, 12.67], [-7.41, -12.79, 15.54], [-0.44, -1.6, 33.52], [-9.48, -0.41, 32.18], [-0.45, -1.59, 30.49], [-9.48, -0.41, 28.78], [-0.45, -1.59, 27.44], [-9.48, -0.41, 24.33], [-0.45, -1.59, 22.99], [-9.53, -0.4, 21.27], [-0.47, -1.6, 19.53], [-2.75, -2.75, 18.23], [-1.47, -5.14, 33.52], [0.75, -3.96, 32.18], [-1.47, -5.14, 30.49], [0.75, -3.95, 28.78], [-1.47, -5.14, 27.44], [0.75, -3.96, 24.33], [-1.47, -5.14, 22.99], [0.7, -3.97, 21.26], [-1.5, -5.16, 19.55], [-3.7, -6.32, 18.13], [-4.88, -3.96, 33.52], [-2.66, -2.78, 32.18], [-4.88, -3.96, 30.49], [-2.66, -2.77, 28.78], [-4.88, -3.95, 27.44], [-2.66, -2.78, 24.33], [-4.88, -3.95, 22.99], [-2.64, -2.79, 21.28], [-4.89, -3.96, 19.68], [-7.11, -5.05, 18.24], [-8.29, -2.78, 33.52], [-6.07, -1.59, 32.18], [-8.29, -2.77, 30.49], [-6.07, -1.59, 28.78], [-8.29, -2.77, 27.44], [-6.07, -1.59, 24.33], [-8.29, -2.77, 22.99], [-6.08, -1.6, 21.28], [-8.33, -2.78, 19.65], [0.7, -3.98, 18.19], [0.92, -9.86, 33.52], [-8.12, -8.68, 32.18], [0.92, -9.86, 30.49], [-8.12, -8.68, 28.78], [0.92, -9.86, 27.44], [-8.12, -8.68, 24.33], [0.92, -9.86, 22.99], [-8.07, -8.67, 21.26], [0.95, -9.86, 19.65], [-1.26, -11.06, 18.19], [-2.49, -8.68, 33.52], [-0.28, -7.5, 32.18], [-2.49, -8.68, 30.49], [-0.28, -7.5, 28.78], [-2.49, -8.68, 27.44], [-0.28, -7.5, 24.33], [-2.49, -8.68, 22.99], [-0.26, -7.47, 21.28], [-2.48, -8.67, 19.69], [-4.61, -9.89, 18.25], [-5.9, -7.5, 33.52], [-3.69, -6.32, 32.18], [-5.9, -7.5, 30.49], [-3.69, -6.32, 28.78], [-5.9, -7.5, 27.44], [-3.69, -6.32, 24.33], [-5.9, -7.5, 22.99], [-3.69, -6.32, 21.27], [-5.89, -7.48, 19.55], [-8.08, -8.66, 18.16], [-9.31, -6.32, 33.52], [-7.1, -5.14, 32.18], [-9.31, -6.32, 30.49], [-7.1, -5.13, 28.78], [-9.31, -6.32, 27.44], [-7.1, -5.14, 24.33], [-9.31, -6.32, 22.99], [-7.11, -5.16, 21.28], [-9.31, -6.33, 19.56], [-0.26, -7.58, 18.24], [-3.85, -0.42, 33.52], [2.11, -12.22, 32.18], [-3.86, -0.41, 30.49], [2.11, -12.22, 28.78], [-3.86, -0.41, 27.44], [2.11, -12.22, 24.33], [-3.86, -0.41, 22.99], [2.15, -12.23, 21.27], [-3.87, -0.41, 19.67], [-6.11, -1.58, 18.19], [-3.51, -12.23, 33.52], [-1.3, -11.04, 32.18], [-3.52, -12.22, 30.49], [-1.3, -11.04, 28.78], [-3.52, -12.22, 27.44], [-1.3, -11.04, 24.33], [-3.52, -12.22, 22.99], [-1.28, -11.04, 21.28], [-3.5, -12.23, 19.67], [-9.45, -0.44, 18.21], [-6.92, -11.04, 33.52], [-4.71, -9.86, 32.18], [-6.92, -11.04, 30.49], [-4.71, -9.86, 28.78], [-6.92, -11.04, 27.44], [-4.71, -9.86, 24.33], [-6.93, -11.04, 22.99], [-4.74, -9.84, 21.28], [-6.91, -11.03, 19.53], [2.08, -12.2, 18.22]], "largest_force_eV_per_A": 0.07}, "run_times": ["structure search with the learned potential PET-MAD and D3 (158 atoms): 208 s on 16 vCPUs (AMD EPYC).", "r²SCAN+rVV10 relaxation of a slab in our DFT code, 2 runs (110 to 158 atoms): 145 to 3,826 s each on 16 vCPUs (AMD EPYC).", "r²SCAN+rVV10 single point of a slab in our DFT code (158 atoms): 874 s on 60 vCPUs (Intel Xeon).", "r²SCAN+rVV10 relaxation of a slab in our DFT code (48 atoms): 521 s on 16 vCPUs (AMD EPYC).", "r²SCAN+rVV10 single point of a slab in our DFT code (48 atoms): 278 s on 16 vCPUs (AMD EPYC).", "r²SCAN+rVV10 single point of a slab in our DFT code (110 atoms): 214 s on 16 vCPUs (AMD EPYC)."]}